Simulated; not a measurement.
{"formula": "KAg2SbS4", "space_group": "I-42m", "property": "relaxed structure and ground state", "method": {"name": "vdW-DF2", "program": "VASP 6.6.1", "in_general": "The crystal is relaxed with density functional theory in VASP, a plane-wave PAW code, using vdW-DF2, a nonlocal van der Waals functional, with spin. DFT starts from a learned potential's guess (PET-MAD or PET-OMat) where that lies near the starting structure, and from the starting structure too where the guess goes far. A few collinear magnetic orders are tried wherever a moment survives, and the relaxation keeps the starting symmetry unless such an order lowers it. All this is at 0 K, for perfectly ordered crystals, without zero-point energy, spin–orbit coupling or a Hubbard U. VASP gives the energies, forces and stresses, and our own optimiser moves the atoms and the cell, with the stress corrected for the finite cutoff."}, "values": {"volume_Å3_per_atom": 28.22, "density_g_per_cm3": 3.71, "formation_energy_eV_per_atom": -0.481, "band_gap_eV": 0.14, "least_direct_gap_eV": 0.89, "magnetic_order": "none"}, "structure": {"cell": {"a": 7.083, "c": 9.001}, "sites": [["K", "2a", 0, 0, 0], ["Ag", "4d", 0, 0.5, 0.25], ["Sb", "2b", 0, 0, 0.5], ["S", "8i", 0.1997, 0.1997, 0.347]], "relaxed_in": "vdW-DF2", "starting_structure": "a measured one from the Crystallography Open Database", "before_relaxation": {"space_group": "I-42m", "cell": {"a": 6.886, "c": 8.438}, "sites": [["K", "2a", 0, 0, 0], ["Ag", "4d", 0, 0.5, 0.25], ["Sb", "2b", 0, 0, 0.5], ["S", "8i", 0.199, 0.199, 0.342]]}}, "measured": ["Measured at an unlisted temperature: a = 6.886 Å and c = 8.438 Å (Schimek et al., Journal of Solid State Chemistry, 1996; COD 1509659). The relaxed volume is 12.9% larger. In the measured cell, the relaxed fractional coordinates put every atom within 0.05 Å of its measured place."], "notes_on_the_results": {"notes": ["Relaxed KAg₂SbS₄: space group I-42m, 8 atoms in the primitive cell, 28.22 Å³ per atom, 3.71 g/cm³", "Neighbours: K has 8 S (4 at 3.31 and 4 at 3.71 Å) [KS₈ triangular dodecahedron]. Ag has 4 S at 2.70 Å [AgS₄, with angles of 96 and 142°]. Sb has 4 S at 2.43 Å [SbS₄ tetrahedron]. S has 1 Sb at 2.43 Å, 2 Ag at 2.70 Å and 2 K at 3.31 and 3.71 Å.", "Formation energy: −0.481 eV per atom, from bcc K (space group Im-3m), fcc Ag (space group Fm-3m), rhombohedral Sb (space group R-3m) and orthorhombic S₈ (space group Fddd).", "Magnetism: no moments survive from a start with parallel spins.", "Band gap (vdW-DF2): 0.14 eV, indirect, from the zone-boundary point k = (0, 0, 1) to Γ. The least direct gap is 0.89 eV, at Γ. Here k is in the reciprocal axes of the conventional cell."]}, "run_times": {"this_calculation": ["VASP, vdW-DF2 single point, 3 runs (8 atoms): from 33 s (3×3×3 k-mesh, spin-polarised, light settings) to 2.3 min (5×5×5 k-mesh) on 16 vCPUs, summing to 4.5 min.", "The learned potential PET-OMat, finite-difference Hessian to precondition DFT's relaxation (8 atoms): 10 s on 4 vCPUs (AMD EPYC).", "VASP, vdW-DF2 relaxation (8 atoms, 75 k-points, 3 steps): 2.2 min on 16 vCPUs (Intel Xeon).", "VASP, vdW-DF2 single point with band energies (8 atoms, 5×5×5 k-mesh, bands at 66 k-points): 2.6 min on 16 vCPUs (AMD EPYC).", "Together these used 2.5 vCPU-hours."]}}